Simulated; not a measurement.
{"formula": "Ag2MgGeO4", "space_group": "I-4", "property": "surface energy and band edges", "of": {"face": "(1 1 0)", "terminations": ["O, with AgGe at 0.25 Å beneath it as cut", "O, with AgMg at 0.37 Å beneath it as cut"]}, "method": {"name": "r²SCAN on a slab", "program": "dft"}, "notes": ["The cut breaks 6.5 Ag–O (2.37 to 2.40 Å), 3.3 Ge–O (1.76 Å) and 3.3 Mg–O (1.95 Å) bonds per nm², for the two new faces together.", "The slab's two sides differ, so its energy and stress are their means, and any pair of numbers is in the order of the terminations.", "The slab is bare and stoichiometric. A learned potential (PET-OMat) chose its cut.", "The remaining notes are on the crystal's structure and ground state.", "r²SCAN puts Cu's and Ag's filled d levels too high, so such a compound's gap is typically 0.8 to 1.5 eV too narrow, and can close."], "caution": "Some of these results are doubtful; see the notes after them.", "structure": {"cell": {"a": 5.054, "c": 8.599}, "sites": [["Ag", "2a", 0, 0, 0], ["Ag", "2c", 0, 0.5, 0.25], ["Mg", "2b", 0, 0, 0.5], ["Ge", "2d", 0, 0.5, 0.75], ["O", "8g", 0.1624, 0.2665, 0.6324]], "relaxed_in": "r²SCAN", "starting_structure": "a calculated one from the Alexandria database", "slab": {"atoms": 40, "thickness_A": 17.9, "surface_cell": {"a": 5.59, "b": 5.59, "gamma": 100.5}}}, "values": {"mean_surface_energy_J_per_m2": null, "ionisation_energy_eV": null, "electron_affinity_eV": null}, "ground_state": {"method": "r²SCAN", "program": "dft", "energy_above_hull_meV_per_atom": 42, "magnetic_order": "none"}, "notes_on_the_results": {"notes": ["As cut, the slab has an electric field inside, from a polar cut or from charge that passes between its sides, and it wasn't relaxed. Another termination of this face needn't have one. Such a field tilts a slab's levels, and makes its energy depend on its thickness. So its figures are unreliable, and none is given as a value."], "on_the_method": {"known_error": "None applies, since it gives no value."}}, "run_times": {"this_property": ["The learned potential PET-OMat, first guess at the structure, which DFT may not use (8 atoms): 7 s on 4 vCPUs (Intel Xeon).", "The learned potential PET-OMat, screening and relaxations of candidate slabs, 5 runs (at most 128 atoms): from 1.9 min (1 face) to 11 min (14 faces) on 16 vCPUs (AMD EPYC), summing to 19 min.", "r²SCAN single point, 22 runs: from 9 s (16 atoms, 144 k-points) to 8.8 min (80 atoms, 66 k-points, cell with vacuum) on 16 vCPUs, summing to 45 min.", "r²SCAN single point, 4 runs: from 24 s (8 atoms, 360 k-points) to 91 s (40 atoms, 8 k-points, cell with vacuum) on 4 vCPUs (Intel Xeon), summing to 3.4 min.", "r²SCAN single point, 4 runs: from 26 s (8 atoms, 312 k-points) to 3.8 min (40 atoms, 24 k-points, cell with vacuum) on 4 vCPUs (Intel Xeon), summing to 6.5 min.", "r²SCAN single point (16 atoms, 990 k-points): 5 s on one H100 GPU.", "r²SCAN relaxation in a fixed cell (40 atoms, 15 k-points, cell with vacuum, 7 steps): 6.7 min on 4 vCPUs (AMD EPYC 7R43).", "r²SCAN relaxation in a fixed cell, 3 runs (15 k-points, cell with vacuum): from 1.8 min (48 atoms, 8 steps) to 3.2 min (80 atoms, 7 steps) on 16 vCPUs (Intel Xeon), summing to 6.8 min.", "r²SCAN single point with band energies, 2 runs (bands at 22 k-points, cell with vacuum): 88 s (80 atoms, 18 k-points) and 2.6 min (56 atoms, 24 k-points) on 16 vCPUs.", "r²SCAN single point with band energies, 2 runs (8 atoms, bands at 1 k-point): 9 s (128 k-points) and 11 s (6×6×6 k-mesh) on 4 vCPUs (Intel Xeon).", "HSE06 single point with band energies (8 atoms, 128 k-points, bands at 1 k-point): 27 s on 16 vCPUs (Intel Xeon).", "HSE06 single point, 2 runs (8 k-points, cell with vacuum): 60 s (40 atoms) and 2.1 min (48 atoms) on 16 vCPUs (AMD EPYC).", "Together these used 22 vCPU-hours and 5 s of an H100.", "These runs were for 7 cuts of its faces together."]}}